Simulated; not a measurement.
{"formula": "CrMnPd6", "space_group": "P4/mmm", "property": "magnetic moments under pressure", "method": {"name": "r²SCAN, from cells of slightly less and more volume with the shape and atoms relaxed, at 0 K", "program": "dft", "known_error": "In our tests of r²SCAN on three strongly magnetic metals, the net moment's fall with pressure was within 12% of the measured one in two of them, but three times too small in YFe₂, and in 29 crystals whose d ln m/d ln V was 1 or more, another meta-GGA found no magnetic order in half, and typically differed by a factor of two in the rest."}, "notes": ["The remaining notes are on the crystal's structure and ground state.", "r²SCAN puts the magnetic metals Cr, Fe and Co too low in energy beside many of their compounds, so one that has been made can seem unstable, most of all where that element is among its competing phases.", "r²SCAN can give a metal moments that are too large, or that the real one lacks, and can choose the wrong order."], "values": {"log_moment_slope_with_log_volume": 0.46, "hydrostatic_bulk_modulus_GPa": 164}, "structure": {"cell": {"a": 3.895, "c": 7.81}, "sites": [["Cr", "1a", 0, 0, 0], ["Mn", "1b", 0, 0, 0.5], ["Pd", "1c", 0.5, 0.5, 0], ["Pd", "1d", 0.5, 0.5, 0.5], ["Pd", "4i", 0, 0.5, 0.2489]], "relaxed_in": "r²SCAN", "starting_structure": "a calculated one from the Alexandria database"}, "ground_state": {"method": "r²SCAN", "program": "dft", "energy_above_hull_meV_per_atom": 5, "magnetic_order": "antiferromagnetic"}, "notes_on_the_results": {"notes": ["With 2% less and more volume (steps of 0.02 in ln V), and the shape and atoms relaxed, in the same magnetic order, the pressure changes by +3.45 and −3.10 GPa, which is a bulk modulus of 164 GPa. Each 1% of volume changes a by 0.33% and c by 0.34%.", "The integral of the spin density's size, which is 1.12 μB per atom, changes by −0.93% when squeezed and by +0.91% when stretched, so d ln m/d ln V is 0.46."]}, "run_times": {"this_property": ["r²SCAN relaxation in a fixed cell, 7 runs (32 atoms, 196 k-points, spin-polarised): from 82 s (1 step) to 2.6 min (3 steps) on 16 vCPUs (Intel Xeon), summing to 12 min."]}}